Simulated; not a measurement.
{"formula": "BaZnBiAs", "space_group": "I4/mmm", "property": "orbital make-up of the electronic states", "method": {"name": "r²SCAN+rVV10, with Löwdin's projections of the states", "program": "our DFT code", "known_error": "In our tests on 61 crystals, our DFT code and VASP agreed within 0.05 eV on a centre and 1 point on a share nine times in ten, but another choice of orbitals often changes a share by 10 to 60% of itself, and typically moves a centre by 0.1 eV, or by 0.3 for an early metal's d and 0.7 for a metal's p."}, "notes": ["Our DFT code projects the states on free atoms' orbitals, made orthogonal by Löwdin's method, and our own script averages over energy, so counts and shares are approximate.", "A shell's centre is the mean energy of the middle 80% of its filled states, over all its element's atoms, and its marks are the means around their 10% and 90% points. Its count includes its share of the bonds, so a formally empty shell has one too.", "In our tests against measurement (in arXiv:1505.05245 and arXiv:2007.11150), r²SCAN put the d states of Zn and Cd 1.6 to 3.2 eV too high.", "Energies are from the Fermi level, and states are counted down to −17 eV. A shell may have gaps between its marks, so its centre is a mean and needn't be a level. Weight in a distant band can pull a mark far out, and the centre too.", "Densities of states are of both spins, and are converged to about 5%, except beside narrow peaks and in dips. Those at the Fermi level are averaged over about 0.1 eV, so beside a steep edge they take in its tail.", "The rest of the states lies in shells that aren't named, such as most elements' outer s, or in no orbital, as between the atoms. Most metals' empty p shells aren't projected on, so their neighbours' counts and shares take in part of that weight.", "The empty d shell of Ba is projected on for the shares, and not for the counts.", "The d shell of Ba is wide enough to take in part of the neighbours' states, so its weight at the Fermi level can be too high.", "These states are calculated without spin–orbit coupling, which would split Ba 5p and Bi 6p."], "structure": {"cell": {"a": 4.418, "c": 23.024}, "sites": [["Ba", "4e", 0, 0, 0.1262], ["Zn", "4d", 0, 0.5, 0.25], ["Bi", "4c", 0, 0.5, 0], ["As", "4e", 0, 0, 0.3103]], "relaxed_in": "r²SCAN+rVV10", "starting_structure": "a calculated one, made by putting other elements into a structure from the Materials Project or the Crystallography Open Database and relaxing it with the learned potential PET-OMat"}, "values": {"filled_shells": {"Ba 5p": {"electrons_per_atom": 6.0, "centre_eV": -13.99, "lower_mark_eV": -14.2, "upper_mark_eV": -13.2}, "Zn 3d": {"electrons_per_atom": 10.0, "centre_eV": -7.96, "lower_mark_eV": -8.2, "upper_mark_eV": -7.7}, "Bi 6s": {"electrons_per_atom": 1.8, "centre_eV": -10.54, "lower_mark_eV": -12.5, "upper_mark_eV": -6.6}, "Bi 6p": {"electrons_per_atom": 3.7, "centre_eV": -2.14, "lower_mark_eV": -6.4, "upper_mark_eV": -0.5}, "As 4s": {"electrons_per_atom": 1.8, "centre_eV": -11.22, "lower_mark_eV": -12.5, "upper_mark_eV": -6.9}, "As 4p": {"electrons_per_atom": 4.7, "centre_eV": -3.1, "lower_mark_eV": -6.0, "upper_mark_eV": -1.4}}, "states_at_the_fermi_level_per_eV_per_atom": 0.12, "mean_states_per_eV_per_atom_in_ranges_from_the_fermi_level": {"−1.5 to 0 eV": 0.39, "−0.3 to 0 eV": 0.21, "0 to 0.3 eV": 0.09, "0 to 1.5 eV": 0.25}, "shares_at_the_fermi_level_percent": {"Bi 6p": 52, "Ba 5d": 32, "Bi 6s": 4, "As 4p": 4, "the rest": 8}, "states_at_the_fermi_level_per_eV_per_atom_of_its_element": {"Ba 5d": 0.15, "Zn 3d": 0.001, "Bi 6s": 0.018, "Bi 6p": 0.24, "As 4s": 0.001, "As 4p": 0.017}}, "ground_state": {"method": "r²SCAN+rVV10", "program": "our DFT code", "energy_above_hull_meV_per_atom": 41, "magnetic_order": "none"}, "notes_on_the_results": {"notes": ["Within 1.5 eV of the Fermi level the density of states, per eV and atom and averaged over about 0.1 eV, is highest (0.74) at −1.25 eV. Within 1.5 eV of the Fermi level it is lowest (0.080) at +0.10 eV.", "The remaining notes are on the crystal's structure and ground state.", "Spin–orbit coupling takes the ground state's density of states at the Fermi level from 0.12 to 0.17 per eV per atom."]}, "run_times": {"this_property": ["Our DFT code, r²SCAN+rVV10 single point with density of states, 2 runs (8 atoms, 8×8×8 k-mesh, 15×15×15 k-mesh for the density of states): 30 to 31 s each on 16 vCPUs (AMD EPYC).", "Of these, the runs added for the analysis of the shells (methods run: r²SCAN+rVV10) used 8.3 vCPU-minutes.", "Of these, the runs added for the analysis of the Fermi level (methods run: r²SCAN+rVV10) used 8.0 vCPU-minutes.", "A calculation may also rest on runs that weren't added for it."]}}